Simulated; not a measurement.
{"formula": "Ti4Sb2AsP", "space_group": "P-3m1", "property": "Mössbauer parameters", "of": {"nucleus": "121Sb"}, "method": {"name": "r²SCAN", "program": "dft", "known_error": "In our tests its isomer shifts missed 16 measured ones by 0.5 mm/s on average, and its quadrupole couplings missed 83 measured ones of various elements, three of them Sb's, by 10% in the median."}, "notes": ["The parameters are for atoms at rest. Velocities are for the γ ray of 37.13 keV. The coupling is eQVzz, for the ground level's tabulated quadrupole moment Q of −543 mb (Stone, IAEA, INDC(NDS)-0833, 2021).", "The isomer shift is against InSb, from the density at the nucleus by a straight line that is fitted to the measured shifts of 16 sites. In our tests that line put InSb itself at +0.47 mm/s, and not at zero. How well it ranks similar crystals hasn't been tested.", "Spin–orbit coupling is left out, which can move the gradients at and beside Sb. In our tests it moved some heavy elements' by next to nothing, and Bi's in Bi₂Se₃ by over half."], "structure": {"cell": {"a": 3.691, "c": 12.591}, "sites": [["Ti", "2d", "1/3", "2/3", 0.109], ["Ti", "2d", "1/3", "2/3", 0.4017], ["Sb", "2d", "1/3", "2/3", 0.7461], ["As", "1a", 0, 0, 0], ["P", "1b", 0, 0, 0.5]], "relaxed_in": "r²SCAN", "starting_structure": "a calculated one from the Open Quantum Materials Database"}, "values": {"sites": {"Sb": {"isomer_shift_mm_per_s": 1.0, "quadrupole_coupling_mm_per_s": 3.46, "Vzz_1e21_V_per_m2": -7.88, "asymmetry": 0, "Vzz_axis": "along c"}}}, "ground_state": {"method": "r²SCAN", "program": "dft", "energy_above_hull_meV_per_atom": 3, "magnetic_order": "none"}, "notes_on_the_results": {"notes": ["By Löwdin's projections, Sb's valence shell holds 1.61 s and 3.75 p electrons, of which the p orbital along the axis of Vzz holds 1.31 electrons, and the two across it 1.22 each on average. These counts move charge from anions to cations, so they compare only between sites with like neighbours, and to about 0.03 electron. In our tests an imbalance of under 0.2 electron followed the gradient poorly. In a few test crystals an s electron was worth about −19 mm/s of shift, and a p electron +1."]}, "run_times": {"this_property": ["r²SCAN single point with electric field gradients, 2 runs (8 atoms): 8 s (1,445 k-points) and 16 s (3,388 k-points) on 16 vCPUs (AMD EPYC).", "r²SCAN single point (8 atoms, 784 k-points): 23 s on 4 vCPUs (AMD EPYC).", "Together these used 7.9 vCPU-minutes."]}}